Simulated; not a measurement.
{"material": "amorphous Ge₂₈Sb₁₉Te₂₈Se₂₅", "family": "selector and phase-change alloys", "design": {"base": "Se", "second": "Te", "second_percent": 28, "third": "Ge", "third_percent": 28, "fourth": "Sb", "fourth_percent": 19}, "nominal_atomic_percent": {"Ge": 28.0, "Sb": 19.0, "Se": 25.0, "Te": 28.0}, "method": "One cell of this glass, which learned potentials quenched from the melt and DFT then relaxed. One cell's values scatter about the glass's. The melts were cooled under a load, which was chosen to bring six trial glasses near their measured densities. So fast a quench leaves more disorder than a real glass has, and the composition may really crystallise or unmix. VASP then calculated the cells in r²SCAN+rVV10 at one k-point, without spin. A learned potential proposes how the ions follow a strain or a field, and directions in which it slides are pinned. That can leave one cell's modulus a fifth too high. The moduli are Voigt's averages, an upper bound. Neighbours are counted within 0.4 Å of the sum of their covalent radii but not across four-membered rings, and their means are over the atoms. The mean bond length averages each kind of bond's median. The formation energy is from the elements' crystals and molecules, with no correction. The electrons' responses are plain r²SCAN's. The spectrum is of independent electrons on a finer mesh, with the empty bands raised by HSE06's shift. Tauc's line is fitted where α is 100,000 to 400,000 per cm. The index is at 1550 nm, from that spectrum alone. The index leaves out the defects' absorption, below the Tauc gap or under 0.25 eV in r²SCAN. A nearly gapless cell's index can be a fifth from the others'.", "check_against_measurements": {"summary": "Against measurements on chalcogenide films and glasses, this method's mean error, and its root-mean-square error in a change, were: density 3% low and 4% (32 cases, and 1 with no value); Young's modulus 14% low and 20% (32 cases); index 7% high and 11% (18 cases); dielectric constant κ 4% high and 24% (8 cases, and 2 with no value); Tauc gap 22% low and 29% (27 cases). Over amorphous materials of all sorts, they were 1% high and 2% for 50 bond lengths, and 1% high and 13% for 53 coordination numbers. Between like materials the Tauc gap did no better than predicting no change. There were too few cases to judge dielectric constant κ. No formation energy or thermal conductivity was compared.", "properties": {"density": {"bar": "met", "least_change_taken_as_resolved": "10%"}, "Young's modulus": {"bar": "missed, with an error in a change of 20%, against a bar of 13% and 44% for predicting no change", "least_change_taken_as_resolved": "22%"}, "refractive index": {"bar": "missed, with an error in a change of 11%, against a bar of 3.5% and 22% for predicting no change", "least_change_taken_as_resolved": "13%"}, "mean bond length": {"bar": "missed, with an error in a change of 2.7% among films, against a bar of 2% and 22% for predicting no change", "least_change_taken_as_resolved": "4%"}, "mean coordination number": {"bar": "missed, with an error in a change of 13% (15% among films), against a bar of 10% and 69% for predicting no change", "least_change_taken_as_resolved": "17%"}}, "failed": {"Tauc gap, between like materials": "an error in a change of 29%, against a bar of 9% and 24% for predicting no change"}}, "atoms_in_the_cell": {"Ge": 29, "Sb": 20, "Se": 26, "Te": 29}, "density_g_per_cm3": 5.39, "youngs_modulus_gpa": 24.297, "mean_coordination": 2.731, "mean_bond_length_angstrom": 2.681, "formation_energy_ev_per_atom": -0.045, "static_dielectric_constant": 32.301, "refractive_index": 4.397, "tauc_gap_ev": 0.753, "bulk_modulus_gpa": 19.041, "shear_modulus_gpa": 9.437, "electronic_dielectric_constant": 15.158, "hse06_gap_between_levels_at_gamma_ev": 0.83, "failures": [], "structure_from_the_learned_potential": {"cubic_cell_side_angstrom": 14.543, "positions_angstrom": {"Ge": [[0.036, 12.245, 12.812], [0.675, 5.673, 10.944], [3.138, 7.338, 2.853], [2.403, 12.639, 12.144], [10.301, 9.502, 6.688], [12.116, 2.274, 3.97], [13.456, 10.744, 2.058], [6.937, 3.788, 2.572], [13.322, 8.226, 2.579], [9.307, 5.424, 7.775], [0.778, 12.663, 5.877], [5.168, 10.648, 12.678], [10.044, 7.665, 10.54], [6.01, 9.602, 2.453], [0.335, 12.285, 3.429], [12.542, 6.191, 5.641], [6.987, 5.66, 10.497], [13.103, 4.112, 7.096], [1.207, 8.738, 13.458], [9.677, 12.549, 5.669], [10.799, 14.032, 2.222], [3.79, 7.503, 10.29], [0.317, 0.931, 0.418], [9.021, 11.053, 9.693], [10.062, 9.692, 2.502], [12.634, 12.048, 8.165], [3.69, 11.187, 4.576], [7.476, 11.412, 13.583], [0.893, 4.312, 14.283]], "Sb": [[13.676, 14.401, 7.091], [0.452, 4.608, 3.271], [3.616, 3.449, 10.793], [8.441, 2.999, 9.529], [14.258, 1.651, 11.039], [13.322, 8.487, 12.028], [3.846, 8.993, 6.088], [5.743, 0.816, 0.281], [8.791, 14.462, 12.001], [7.493, 3.151, 14.13], [8.027, 0.979, 4.359], [3.458, 11.745, 8.71], [6.629, 6.9, 14.051], [4.436, 14.402, 11.801], [9.284, 0.161, 7.36], [13.936, 8.456, 5.269], [4.419, 4.832, 5.323], [5.785, 2.015, 7.683], [10.374, 5.478, 0.793], [10.825, 3.53, 11.093]], "Se": [[5.914, 7.857, 11.515], [10.427, 13.096, 9.17], [0.519, 10.875, 0.183], [13.683, 4.88, 12.563], [12.132, 1.728, 9.627], [8.032, 7.28, 8.935], [12.462, 5.403, 3.317], [5.556, 11.79, 3.218], [6.985, 2.063, 11.599], [12.261, 14.276, 4.191], [13.311, 10.995, 11.246], [5.317, 4.679, 13.771], [3.888, 1.095, 9.418], [0.088, 7.671, 9.866], [8.274, 10.691, 6.414], [13.662, 2.931, 0.987], [3.106, 13.292, 5.569], [11.777, 11.184, 5.66], [8.798, 13.008, 3.431], [1.954, 10.457, 3.149], [8.001, 9.854, 1.047], [11.008, 9.541, 8.989], [11.333, 11.551, 1.326], [7.879, 13.767, 14.458], [2.69, 6.113, 12.14], [5.22, 9.969, 8.038]], "Te": [[11.378, 8.148, 0.591], [7.179, 4.004, 5.349], [0.084, 2.623, 5.219], [9.993, 7.102, 5.604], [3.94, 4.714, 2.54], [1.082, 10.53, 7.425], [2.635, 10.266, 11.001], [6.112, 12.438, 10.683], [4.39, 8.608, 0.645], [13.035, 14.199, 13.511], [6.04, 7.935, 4.507], [0.781, 7.174, 1.163], [10.372, 1.75, 13.452], [1.186, 3.693, 9.268], [9.45, 2.372, 2.391], [9.154, 5.678, 12.726], [0.547, 13.898, 9.578], [8.089, 6.298, 2.235], [5.481, 0.923, 3.083], [3.463, 2.287, 6.097], [9.839, 11.31, 12.4], [10.808, 3.034, 6.253], [6.548, 13.869, 7.063], [1.37, 6.46, 5.371], [4.859, 5.146, 8.838], [11.569, 5.852, 9.193], [1.591, 14.375, 2.41], [3.843, 12.387, 14.326], [2.283, 1.894, 13.509]]}}, "structure_relaxed_by_dft": {"cubic_cell_side_angstrom": 14.692, "positions_angstrom": {"Ge": [[14.599, 12.183, 13.068], [0.751, 5.665, 11.13], [2.927, 7.496, 2.946], [2.204, 12.687, 12.199], [10.476, 9.729, 6.697], [12.106, 2.463, 3.914], [13.732, 11.001, 2.198], [7.19, 3.966, 2.477], [13.408, 8.646, 2.9], [9.231, 5.65, 7.718], [0.866, 12.796, 6.058], [5.113, 10.672, 12.928], [9.927, 7.787, 10.482], [6.058, 9.775, 2.531], [0.462, 12.512, 3.581], [12.517, 6.215, 5.656], [6.871, 5.915, 10.529], [12.991, 4.111, 7.209], [1.161, 8.683, 13.762], [10.551, 13.342, 5.639], [10.869, 14.011, 2.182], [3.7, 7.531, 10.522], [0.398, 0.883, 0.536], [8.999, 11.13, 9.252], [10.884, 9.133, 2.468], [12.813, 12.143, 8.306], [3.765, 11.328, 4.717], [7.346, 11.326, 14.155], [0.82, 4.284, 14.479]], "Sb": [[13.881, 14.512, 7.288], [0.347, 4.6, 3.371], [3.854, 3.301, 10.806], [8.529, 3.02, 9.582], [14.356, 1.663, 11.142], [13.476, 8.376, 12.22], [4.052, 9.097, 6.195], [5.953, 0.934, 0.041], [8.757, 14.004, 11.996], [7.811, 3.122, 13.888], [8.059, 0.978, 4.203], [3.475, 11.87, 8.873], [6.796, 7.054, 14.186], [4.38, 14.396, 12.131], [9.651, 0.559, 7.984], [14.054, 8.429, 5.476], [4.44, 4.861, 5.282], [5.824, 2.076, 7.66], [10.717, 5.711, 0.337], [10.932, 3.438, 11.15]], "Se": [[5.869, 7.997, 11.677], [10.617, 13.14, 9.452], [0.614, 10.863, 0.259], [13.816, 4.883, 12.685], [12.373, 1.849, 9.481], [7.925, 7.513, 8.884], [12.476, 5.337, 3.356], [5.538, 11.954, 3.291], [6.889, 2.221, 11.507], [12.36, 14.417, 4.173], [13.199, 10.903, 11.618], [5.569, 4.821, 13.966], [4.081, 1.057, 9.437], [0.18, 7.592, 9.948], [8.559, 11.059, 6.706], [13.758, 2.83, 1.005], [3.248, 13.381, 5.862], [12.117, 11.261, 5.753], [8.97, 13.155, 3.64], [2.005, 10.629, 3.315], [8.144, 10.274, 1.506], [11.099, 9.601, 9.001], [11.519, 11.525, 1.52], [7.856, 13.821, 14.549], [2.736, 6.09, 12.375], [5.343, 10.228, 8.136]], "Te": [[11.225, 8.42, 14.573], [7.202, 4.157, 5.254], [14.598, 2.618, 5.329], [10.056, 7.369, 5.566], [3.803, 4.916, 2.538], [1.146, 10.653, 7.598], [2.494, 10.286, 11.107], [6.053, 12.497, 10.909], [4.49, 8.726, 0.684], [13.239, 14.21, 13.96], [6.231, 8.145, 4.569], [0.472, 7.294, 1.375], [10.347, 1.434, 13.227], [1.239, 3.627, 9.505], [9.476, 2.372, 2.192], [9.181, 5.68, 12.593], [0.604, 14.067, 9.749], [8.553, 6.356, 2.077], [5.564, 0.978, 2.823], [3.599, 2.231, 5.918], [9.631, 11.4, 12.815], [10.678, 3.129, 6.157], [7.066, 14.22, 7.214], [1.386, 6.502, 5.369], [4.755, 5.168, 8.866], [11.51, 5.91, 9.228], [1.731, 14.597, 2.544], [3.77, 12.594, 14.405], [2.207, 1.909, 13.654]]}}, "run_times": ["melt and quench on a learned NEP in LAMMPS, and an anneal on PET-MAD-S 1.6, 6 runs (96 to 104 atoms): 1,160 to 1,244 s each on 4 vCPUs (AMD EPYC).", "r²SCAN+rVV10 relaxation in VASP, 6 runs (96 to 104 atoms): 323 to 977 s each on 16 vCPUs (AMD EPYC, Intel Xeon).", "r²SCAN response to a field in VASP, 4 runs (96 to 104 atoms): 2,041 to 4,642 s each on 16 vCPUs (AMD EPYC).", "r²SCAN+rVV10 force constants in VASP, 3 runs (96 to 104 atoms): 436 to 669 s each on 16 vCPUs (AMD EPYC).", "r²SCAN+rVV10 elastic constants in VASP, 6 runs (96 to 104 atoms): 648 to 1,070 s each on 16 vCPUs (AMD EPYC).", "HSE06 levels in VASP, 4 runs (96 to 104 atoms): 162 to 263 s each on 16 vCPUs (AMD EPYC, Intel Xeon).", "r²SCAN optical spectrum in VASP, 4 runs (96 to 104 atoms): 376 to 781 s each on 16 vCPUs (AMD EPYC, Intel Xeon)."]}